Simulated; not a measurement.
{"material": "amorphous Zr₆₇Ti₂₁Hf₁₂ oxide", "family": "optical oxide films and glasses", "design": {"base": "Zr", "second": "Ti", "second_percent": 21, "third": "Hf", "third_percent": 12, "fourth": null, "fourth_percent": 0}, "nominal_atomic_percent": {"Hf": 4.0, "O": 66.67, "Ti": 7.0, "Zr": 22.33}, "method": "One cell of this glass, which learned potentials quenched from the melt and DFT then relaxed. One cell's values scatter about the glass's. Springs kept the hot anions from pairing. So fast a quench leaves more disorder than a real glass has, and the composition may really crystallise or unmix. VASP then calculated the cells in r²SCAN+rVV10 at one k-point, without spin. A cell counts as relaxed if no force is over 0.15 eV/Å. A learned potential proposes how the ions follow a strain or a field, and directions in which it slides are pinned. That can leave one cell's modulus a fifth too high. The moduli are Voigt's averages, an upper bound. Neighbours are counted within 1.32 times the cation's usual distance to its three nearest anions, and their means are over the cations. The mean bond length averages each kind of bond's median. The formation energy is from the elements' crystals and molecules, whose runs had their own cutoff and k-meshes, with no correction. The electrons' responses are plain r²SCAN's. The spectrum is of independent electrons on a finer mesh, with the empty bands raised by HSE06's shift. Tauc's line is fitted where α is 30,000 to 200,000 per cm, and no gap is given where it ends well below the cells' lowest transitions. The index is at 633 nm, from ε∞ in a finite field, with that spectrum's dispersion.", "check_against_measurements": {"summary": "Against measurements on dense films and bulk glasses of oxides and oxynitrides, this method's mean error, and its root-mean-square error in a change, were: density 1% low and 5% (45 cases); Young's modulus 18% low and 21% (29 cases); index 1% high and 3% (34 cases); dielectric constant κ 3% low and 37% (76 cases); Tauc gap 13% low and 23% (31 cases, and 1 with no value). Over amorphous materials of all sorts, they were 1% high and 2% for 50 bond lengths, and 1% high and 13% for 53 coordination numbers. No formation energy or thermal conductivity was compared.", "properties": {"density": {"bar": "met", "least_change_taken_as_resolved": "12%"}, "Young's modulus": {"bar": "missed, with an error in a change of 21% (23% among films), against a bar of 11% and 64% for predicting no change", "least_change_taken_as_resolved": "26%"}, "refractive index": {"bar": "missed, with an error in a change of 4.1% among films, against a bar of 3.5% and 19% for predicting no change", "least_change_taken_as_resolved": "7%"}, "dielectric constant κ": {"bar": "missed, with an error in a change of 37% (45% among films), against a bar of 15% and 90% for predicting no change", "least_change_taken_as_resolved": "57%"}, "Tauc gap": {"bar": "missed, with an error in a change of 23%, against a bar of 9% and 39% for predicting no change", "least_change_taken_as_resolved": "26%"}, "mean bond length": {"bar": "missed, with an error in a change of 2.7% among films, against a bar of 2% and 22% for predicting no change", "least_change_taken_as_resolved": "4%"}, "mean coordination number": {"bar": "missed, with an error in a change of 13% (15% among films), against a bar of 10% and 69% for predicting no change", "least_change_taken_as_resolved": "17%"}}}, "known_limit": "In the comparison with measurements, five of nine films with much La or Zr had a calculated κ of 1.6 to 1.8 times the measured one, though two of LaLuO₃ had a third too little. So a rise in κ that comes from adding either may not be real.", "atoms_in_the_cell": {"Hf": 4, "O": 66, "Ti": 7, "Zr": 22}, "density_g_per_cm3": 5.503, "youngs_modulus_gpa": 111.356, "mean_coordination": 6.121, "mean_bond_length_angstrom": 2.08, "formation_energy_ev_per_atom": -3.562, "static_dielectric_constant": 24.664, "refractive_index": 2.19, "tauc_gap_ev": 4.463, "bulk_modulus_gpa": 123.471, "shear_modulus_gpa": 41.253, "electronic_dielectric_constant": 4.61, "hse06_gap_between_levels_at_gamma_ev": 4.29, "failures": [], "structure_from_the_learned_potential": {"cubic_cell_side_angstrom": 10.77, "positions_angstrom": {"Hf": [[7.001, 0.588, 5.828], [6.809, 3.631, 0.764], [7.804, 4.399, 6.334], [5.075, 6.088, 2.311]], "O": [[3.998, 3.757, 8.406], [6.191, 1.752, 4.184], [6.141, 7.153, 3.865], [2.028, 3.111, 7.18], [9.524, 6.352, 1.762], [9.745, 6.666, 9.724], [8.306, 1.254, 9.626], [0.378, 1.141, 7.605], [0.376, 7.007, 4.426], [6.367, 5.601, 0.574], [8.941, 1.224, 3.828], [0.866, 4.63, 0.664], [0.465, 2.701, 2.438], [7.124, 9.635, 4.767], [5.998, 4.447, 5.486], [1.512, 7.575, 1.61], [5.272, 7.921, 1.51], [9.155, 0.243, 6.397], [2.466, 2.174, 0.38], [3.556, 9.714, 0.249], [8.87, 8.347, 6.804], [6.948, 10.638, 7.723], [5.653, 1.859, 7.363], [2.947, 0.64, 7.709], [6.014, 1.748, 0.945], [0.893, 1.49, 4.77], [4.813, 8.934, 8.261], [10.667, 9.772, 4.084], [0.935, 10.673, 9.951], [3.989, 6.602, 10.028], [7.113, 5.23, 7.937], [7.57, 10.67, 2.021], [3.737, 2.237, 5.434], [2.416, 10.206, 5.138], [4.206, 5.603, 4.096], [9.031, 9.175, 9.268], [0.02, 2.786, 9.646], [4.883, 10.583, 5.774], [7.866, 8.425, 1.044], [10.366, 9.511, 1.445], [8.528, 8.079, 3.552], [6.493, 10.024, 10.192], [1.371, 7.967, 9.813], [3.346, 5.263, 1.486], [10.613, 6.336, 7.438], [10.577, 4.027, 5.111], [9.793, 1.088, 1.054], [4.327, 5.912, 7.278], [4.263, 1.168, 9.756], [8.719, 5.972, 5.418], [8.277, 3.062, 2.009], [6.646, 7.315, 9.494], [1.174, 9.135, 7.188], [1.639, 5.282, 9.027], [3.812, 7.899, 5.599], [3.798, 2.109, 2.697], [5.752, 4.13, 2.496], [7.929, 2.387, 6.375], [6.194, 3.393, 9.657], [1.832, 5.27, 6.019], [2.469, 3.819, 3.915], [8.747, 4.401, 10.594], [1.988, 0.074, 2.159], [4.893, 10.337, 2.71], [6.474, 7.53, 6.441], [9.46, 3.835, 7.62]], "Ti": [[4.98, 6.626, 5.526], [3.906, 2.158, 7.287], [7.544, 1.539, 2.879], [10.764, 5.804, 5.633], [7.959, 7.782, 5.292], [2.702, 4.925, 7.568], [1.415, 3.228, 5.293]], "Zr": [[6.186, 1.195, 9.283], [7.2, 8.7, 8.087], [4.733, 3.576, 4.181], [0.049, 0.605, 2.851], [10.63, 8.149, 8.413], [4.1, 0.862, 1.021], [2.082, 6.26, 0.122], [10.343, 4.839, 9.048], [3.453, 9.488, 6.81], [10.378, 7.835, 2.784], [2.249, 3.504, 1.906], [5.484, 5.253, 8.983], [3.803, 0.434, 4.167], [8.6, 10.277, 0.233], [10.042, 3.081, 0.853], [1.559, 9.43, 0.65], [4.964, 8.452, 10.247], [8.254, 6.61, 0.291], [0.353, 10.563, 5.901], [1.694, 1.495, 9.233], [6.647, 8.967, 2.776], [9.289, 1.737, 7.851]]}}, "structure_relaxed_by_dft": {"cubic_cell_side_angstrom": 10.746, "positions_angstrom": {"Hf": [[6.976, 0.596, 5.817], [6.802, 3.631, 0.75], [7.821, 4.388, 6.306], [5.067, 6.07, 2.305]], "O": [[4.01, 3.738, 8.35], [6.179, 1.773, 4.187], [6.136, 7.119, 3.845], [2.009, 3.085, 7.198], [9.5, 6.336, 1.777], [9.733, 6.652, 9.704], [8.27, 1.275, 9.618], [0.389, 1.136, 7.576], [0.42, 6.977, 4.415], [6.37, 5.608, 0.607], [8.909, 1.22, 3.859], [0.849, 4.625, 0.652], [0.453, 2.693, 2.436], [7.098, 9.613, 4.766], [6.004, 4.458, 5.474], [1.508, 7.566, 1.618], [5.235, 7.912, 1.519], [9.131, 0.239, 6.396], [2.454, 2.17, 0.382], [3.543, 9.711, 0.241], [8.875, 8.325, 6.797], [6.933, 10.612, 7.712], [5.645, 1.853, 7.329], [2.921, 0.609, 7.663], [5.989, 1.75, 0.9], [0.9, 1.47, 4.747], [4.813, 8.91, 8.238], [10.615, 9.74, 4.083], [0.923, 10.663, 9.933], [3.989, 6.585, 10.007], [7.143, 5.233, 7.906], [7.547, 10.66, 2.027], [3.696, 2.228, 5.411], [2.383, 10.147, 5.12], [4.193, 5.577, 4.088], [8.994, 9.16, 9.263], [0.015, 2.772, 9.617], [4.848, 10.57, 5.737], [7.829, 8.412, 1.046], [10.346, 9.497, 1.449], [8.51, 8.066, 3.545], [6.453, 10.018, 10.183], [1.366, 7.955, 9.804], [3.335, 5.246, 1.488], [10.618, 6.323, 7.421], [10.547, 3.993, 5.111], [9.76, 1.087, 1.061], [4.334, 5.891, 7.252], [4.216, 1.191, 9.684], [8.734, 5.968, 5.401], [8.261, 3.058, 2.011], [6.625, 7.289, 9.469], [1.181, 9.099, 7.182], [1.65, 5.271, 9.011], [3.813, 7.865, 5.568], [3.784, 2.114, 2.683], [5.736, 4.103, 2.482], [7.911, 2.38, 6.374], [6.162, 3.413, 9.623], [1.839, 5.227, 6.008], [2.449, 3.813, 3.915], [8.715, 4.393, 10.563], [1.989, 0.071, 2.19], [4.885, 10.332, 2.698], [6.475, 7.512, 6.418], [9.457, 3.832, 7.594]], "Ti": [[4.986, 6.594, 5.501], [3.894, 2.125, 7.257], [7.53, 1.548, 2.886], [0.012, 5.778, 5.622], [7.965, 7.77, 5.279], [2.71, 4.899, 7.56], [1.416, 3.201, 5.299]], "Zr": [[6.163, 1.206, 9.253], [7.175, 8.674, 8.065], [4.737, 3.561, 4.178], [0.04, 0.598, 2.852], [10.593, 8.137, 8.397], [4.09, 0.876, 0.999], [2.08, 6.245, 0.126], [10.33, 4.828, 9.032], [3.438, 9.447, 6.783], [10.372, 7.823, 2.794], [2.238, 3.499, 1.919], [5.495, 5.263, 8.935], [3.735, 0.426, 4.128], [8.567, 10.267, 0.24], [10.019, 3.077, 0.845], [1.551, 9.41, 0.645], [4.953, 8.438, 10.232], [8.243, 6.604, 0.298], [0.35, 10.529, 5.903], [1.713, 1.497, 9.203], [6.615, 8.958, 2.777], [9.279, 1.74, 7.841]]}}, "run_times": ["melt and quench on the learned potential PET-MAD-S 1.6 (with VASP's single points, to correct its pressure), 6 runs (99 to 102 atoms): 3,652 to 10,370 s each on 4 vCPUs (AMD EPYC, Intel Xeon).", "r²SCAN+rVV10 relaxation in VASP, 6 runs (99 to 102 atoms): 322 to 506 s each on 16 vCPUs (AMD EPYC, Intel Xeon).", "r²SCAN response to a field in VASP, 4 runs (99 to 102 atoms): 1,160 to 2,588 s each on 16 vCPUs (AMD EPYC, Intel Xeon).", "r²SCAN+rVV10 force constants in VASP, 4 runs (99 to 102 atoms): 667 to 1,468 s each on 16 vCPUs (AMD EPYC, Intel Xeon).", "r²SCAN+rVV10 elastic constants in VASP, 6 runs (99 to 102 atoms): 900 to 2,847 s each on 16 vCPUs (AMD EPYC).", "HSE06 levels in VASP, 4 runs (99 to 102 atoms): 188 to 231 s each on 16 vCPUs (AMD EPYC, Intel Xeon).", "r²SCAN optical spectrum in VASP, 4 runs (99 to 102 atoms): 529 to 945 s each on 16 vCPUs (AMD EPYC, Intel Xeon)."]}